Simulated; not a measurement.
{"step": "SiCl2I2* → SiCl2I* + I*", "face": "ZrSi₂(021)", "about": "Part of a network of reactions for the thermal atomic layer deposition of ZrSi2 on itself. The slab was cut from the crystal at rev-vdW-DF2's lattice (a = 3.698, b = 14.789, c = 3.674 Å), and is 8.9 Å thick, with its lowest 56% of atoms held and Si outermost. In rev-vdW-DF2 it had the lowest surface energy, by only 2.8%, of 36 endings of 9 low-index faces that aren't polar, each in its smallest cell, at chemical potentials midway between those of the film's equilibria with its two neighbouring solids. In rev-vdW-DF2's tests of this slab with Cl, CO and an adatom, a finer k-mesh than the energies' moved an energy of adsorption by up to 0.02 eV (1.3%), a wider cell (where the site was the same) by 0.03 eV (2.3%), and more held layers by 0.10 eV (7.1%), where the percentages are of those energies' mean size. By rev-vdW-DF2's static energies this ending would take up more Si even at the film's Si-poor limit, so a lone fragment here binds to a face that would probably be partly covered.", "method": "Plane-wave PAW DFT in our DFT code. rev-vdW-DF2 made the structures and vibrations, from starts that learned potentials proposed, and r²SCAN+rVV10, optB88-vdW and RPBE are single points on those structures. optB88-vdW is close kin to rev-vdW-DF2, so their agreement shows little, and RPBE has no dispersion, so it binds large fragments too weakly. A star marks what is adsorbed. Each fragment is alone in its cell on a clean face, where a film that grows is crowded and rough. Energies are electronic, with no zero-point energy unless they say so. The slab is Zr18Si36, with its lowest 30 atoms held, in a cell of 0.92 nm² by 27.5 Å, with a dipole correction. Its k-mesh is 2×2 shifted for structures and 3×3 for energies, which are extrapolated from a Gaussian smearing of 0.2 eV. Each energy had a search for lower electronic states. rev-vdW-DF2's also tested for a magnet, and the other methods have spin only where it found one. Wavenumbers are with the slab held still, so by the reduced mass the stretch of a bond to one of its atoms is too low, by up to about half where that atom is much the lighter. Reactants and products are each at their lowest found, and apart, from runs that aren't among those timed here. For a metal complex that any cycle doses, a whole silane, H2, O2, O3 and N2O, that is only among the forms in which it lands from the gas. Free molecules and solids were relaxed in rev-vdW-DF2 too, in cells and meshes of their own, and each method has one cutoff for them and the slab. Atoms count as bonded within 1.22 times the sum of their covalent radii plus 0.1 Å, and hollows of different stacking aren't told apart.", "search": "The learned potential PET-MAD began 18 scans and 40 guesses with the bonds half made, and refined the lowest, which it also tried at 24 other places. Another learned potential climbed from 32 copies of the lowest tops. DFT tried 4 of the lowest paths, and a lower one may exist. Moves between sites and conformers are taken to be faster than the step. One calculator jumped between all these structures, which is the likely cause of any warning on its trajectory's energy.", "known_errors": ["Against 15 barriers of small molecules on Ru, Rh, Ir and NiAl, derived from measurements (three are those of functionals that match molecular beams, one of them RPBE), the mean absolute error was 0.41 eV (46% of the mean size) in rev-vdW-DF2, 0.50 (55%) in r²SCAN+rVV10, 0.35 (39%) in optB88-vdW and 0.16 (18%) in RPBE. On average rev-vdW-DF2 put the 7 from the gas 0.56 eV (77%) too low, the 5 splittings on the surface 0.29 eV (31%) too low and the 3 recombinations 0.28 eV (22%) too high. In rev-vdW-DF2, 29 differences between them of over 0.2 eV (0.87 on average) were 58% off, and 86% had the right sign. So rev-vdW-DF2 missed our pass mark (0.2 eV and 25%, with differences under 50% off and 85% right in sign). RPBE met it. Trends between faces are barely tested. No measured case had a halogen, a precursor or a large ligand, or was on Mo or a silicide.", "A random 162 steps were searched again on PET-MAD alone, about three times as hard and from another seed. In rev-vdW-DF2 its top was over 0.1 eV lower (about 14% of a typical barrier) in 24, and that much higher in 11. Only 10 of the lower ones were converged saddles that lead to the products, and those were at most 0.5 eV lower.", "As a test of the program alone, VASP made r²SCAN+rVV10 single points on the same structures for 1099 steps of smaller fragments without spin. Its barriers differed from our DFT code's by a mean 0.004 eV (0.6% of their mean size), and by at most 0.03."], "outcome": "The top is a saddle that was converged on DFT's forces, with a negative curvature along its mode. DFT relaxations from its two sides gave the structures before and after it. Those could stop at 0.05 eV/Å, so either may be a shelf and no true minimum. The saddle's mode hardly changes the reacting Si–I distance, so it's mainly another motion, such as a turn, a slide or an approach to the slab.", "top_above_the_reactants_eV": {"rev-vdW-DF2": 0.0, "r²SCAN+rVV10": -0.04, "optB88-vdW": -0.07, "RPBE": -0.19, "range": "0.19 eV, of values near zero (0.07 eV without RPBE)"}, "top_above_the_free_molecule_eV": {"rev-vdW-DF2": -0.77, "r²SCAN+rVV10": -0.66, "optB88-vdW": -0.85, "RPBE": 0.3, "range": "1.15 eV, 178% of their mean size (0.19 eV without RPBE)", "signs": "differ, but only by RPBE's"}, "reaction_energy_eV": {"rev-vdW-DF2": -1.76, "r²SCAN+rVV10": -2.05, "optB88-vdW": -1.75, "RPBE": -1.61, "range": "0.44 eV, 25% of their mean size (0.30 eV without RPBE)", "signs": "agree"}, "rates": {"about": "By transition-state theory, at kT/h over the highest in free energy of the top and the two sides, with no tunnelling, diffusion or count of equivalent paths. Where two fragments meet, a constant is per site, and is to be multiplied by both coverages. The adsorbate's atoms vibrate harmonically on a rigid slab, with imaginary modes and those under 50 cm⁻¹ raised to that, which understates the entropy of what is loosely bound.", "°C": [200, 300, 400], "forward": {"rev-vdW-DF2_zero_point_change_to_the_top_eV": 0.01, "rev-vdW-DF2_prefactor_over_the_top_at_300_°C_per_s": "5.8e+11", "log10_rate_constant_per_s": {"rev-vdW-DF2": [11.7, 11.7, 11.7], "r²SCAN+rVV10": [12.1, 12.0, 12.0], "optB88-vdW": [12.4, 12.3, 12.2], "RPBE": [13.0, 13.1, 13.1], "range": [1.3, 1.4, 1.4], "range_without_RPBE": [0.7, 0.6, 0.5]}}, "backward": {"rev-vdW-DF2_zero_point_change_to_the_top_eV": -0.01, "rev-vdW-DF2_prefactor_over_the_top_at_300_°C_per_s": "2.6e+12", "log10_rate_constant_per_s": {"rev-vdW-DF2": [-6.3, -3.0, -0.7], "r²SCAN+rVV10": [-8.9, -5.2, -2.6], "optB88-vdW": [-5.5, -2.4, -0.2], "RPBE": [-3.3, -0.3, 1.9], "range": [5.6, 4.9, 4.5], "range_without_RPBE": [3.4, 2.8, 2.4]}}, "from_the_gas": {"about": "Of an ideal gas that is trapped at every collision, and then either leaves or takes this step, on 15 sites a nm².", "collisions_per_site_and_s_at_10_Pa": [4300.0, 3900.0, 3600.0], "log10_chance_per_collision": {"rev-vdW-DF2": [0.0, 0.0, -0.1], "r²SCAN+rVV10": [0.0, -0.1, -0.3], "optB88-vdW": [0.0, 0.0, 0.0], "RPBE": [-9.1, -7.9, -7.1], "range": [9.1, 7.9, 7.1], "range_without_RPBE": [0.0, 0.1, 0.3]}}}, "in_rev-vdW-DF2": {"apart": {"SiCl2I2*": "I to 1 Si and 1 Zr (×2)", "SiCl2I*": "Si to 1 Si; I to 1 Zr", "I*": "I to 1 Si and 1 Zr"}, "along_the_path": {"before": {"eV_against_the_top_on_the_structures_mesh": 0.0, "parting_Si2–I5_Å": 2.62, "bonded": "I to 1 Si and 1 Zr"}, "top": {"eV_against_the_top_on_the_structures_mesh": 0.0, "parting_Si2–I5_Å": 2.65, "bonded": "I to 1 Si and 1 Zr"}, "after": {"eV_against_the_top_on_the_structures_mesh": -1.32, "parting_Si2–I5_Å": 4.56, "bonded": "Si to 1 Si; I to 1 Zr; I to 1 Si and 1 Zr"}}, "at_the_top": {"bonds_to_the_slab_Å": {"I5–Zr(s)": [3.02], "I5–Si(s)": [3.06]}, "own_bonds_Å": {"Cl1–Si2": 2.06, "Si2–Cl3": 2.07, "Si2–I4": 2.52, "Si2–I5": 2.65}, "bader_charge_e": -0.22, "bader_charges_e": {"Cl1": -0.71, "Si2": 1.83, "Cl3": -0.72, "I4": -0.35, "I5": -0.26}, "work_function_eV": {"clean": 4.95, "with_it": 4.95}, "d_band_centre_of_the_bonded_atoms_when_clean_eV": 1.31, "largest_move_of_a_slab_atom_Å": 0.14, "wavenumbers_cm-1": "7i 18 23 32 40 52 74 93 100 118 123 207 333 486 536", "structure_Å": "Cl1 0.00 0.00 5.32; Si2 -0.71 -0.43 3.43; Cl3 -2.03 -2.02 3.60; I4 -2.04 1.56 2.65; I5 1.32 -1.18 1.90; Zr(s) 0.67 -0.62 -0.99; Si(s) 2.97 -2.14 -0.49"}}, "notes": ["SiCl2I2* is taken as it lands from the gas, with no full bond from its Si to the slab. A form with one may be much lower, and may be the one in which it lands on another face.", "In RPBE the reactant lies above the free molecule at this structure, so that method's rates here mean little.", "In r²SCAN+rVV10, optB88-vdW, RPBE the top lies below the reactants or the products, so the barrier is only the rise to the higher of those."], "run_times": ["a search for a fragment's poses with the learned potential PET-MAD (59 atoms): 295 s on 16 vCPUs (AMD EPYC).", "a search for a step's saddles with the learned potential PET-MAD (59 atoms): 713 s on 16 vCPUs (AMD EPYC).", "rev-vdW-DF2 search for a saddle and its ends in our DFT code, with the learned potential PET-MAD choosing the steps, 2 runs (59 atoms): 687 to 720 s each on 16 vCPUs (Intel Xeon).", "rev-vdW-DF2 relaxation of a slab in our DFT code (54 atoms): 18 s on 16 vCPUs (AMD EPYC).", "rev-vdW-DF2 single point on a slab in our DFT code, with a search for lower electronic states, 3 runs (54 to 59 atoms): 10 to 330 s each on 16 vCPUs (AMD EPYC, Intel Xeon).", "r²SCAN+rVV10 single point on a slab in our DFT code, with a search for lower electronic states, 2 runs (54 to 59 atoms): 55 to 227 s each on 16 vCPUs (AMD EPYC, Intel Xeon).", "optB88-vdW single point on a slab in our DFT code, with a search for lower electronic states, 2 runs (54 to 59 atoms): 44 to 75 s each on 16 vCPUs (AMD EPYC, Intel Xeon).", "RPBE single point on a slab in our DFT code, with a search for lower electronic states, 2 runs (54 to 59 atoms): 33 to 42 s each on 16 vCPUs (AMD EPYC, Intel Xeon).", "searches for saddles and their ends with a learned potential, and not DFT (59 atoms): 32 s on one shared H100.", "rev-vdW-DF2 force constants of an adsorbate by finite differences in our DFT code (59 atoms): 250 s on 16 vCPUs (AMD EPYC)."]}